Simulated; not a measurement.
{"material": "amorphous Ta₀.₆Nb₀.₄O₂.₅ on 4H-SiC", "family": "amorphous insulators on GaN and silicon carbide", "design": {"channel": "4H-SiC", "host": "Ta", "guest": "Nb", "share": 0.4, "nitrogen": 0}, "what": "one periodic stack of amorphous Ta₀.₆Nb₀.₄O₂.₅ and 4H-SiC(0001), with two interfaces", "formula": "Nb10Ta16C120H24O77Si120", "method": "Quenched from the melt with the learned potential PET-MAD, and partly relaxed in r²SCAN with the channel's inner planes held. The barriers use this stack's line-up, HSE06 edges for the channel, and dielectric-dependent PBE0 edges for the vibrating glass. The channel is two mirrored halves, whose backs are capped with hydrogen and face each other across a gap.", "check_against_measurements": {"summary": "Barriers for holes were compared with 18 photoemission values from three groups, mostly of simple oxides on GaN. A change of insulator within one group's values was 0.63 eV off, against 1.03 eV for predicting no change, but among the metal oxides alone it was hardly better than predicting no change. Barriers for electrons failed the same check (1.6 eV off, no better than no change), and oxynitrides, the interface's own dipole and the other properties are unchecked.", "properties": {"barrier for holes": {"bar": "missed, with an error in a change of 0.63 eV, where 0.5 was allowed and predicting no change gives 1.03", "least_change_taken_as_resolved": "0.65 eV"}}, "failed": {"barrier for electrons": "an error in a change of 1.63 eV, against a bar of 0.50 and 1.60 for predicting no change"}}, "known_limit": "Against 12 measured cases on GaN and SiC, ten of this method's conduction edges were within about 0.8 eV, as often high as low. MgO's was about 3 eV too low, and that of an oxide of Al and Ti 1.5 eV too high. So a change in the barrier for electrons between insulators was no better than predicting none.", "caveats": ["By our own rule, a cell is partly crystallised if its cations' strongest Bragg peak is over half a perfect crystal's. Glassy ones have 0.15 to 0.4 of it, and some lie between.", "The hybrid's gaps of these glasses can miss those of real films by about 2 eV either way. Silica's is 9.9 eV against a measured 8.9 (Afanas'ev and Stesmans, 2000), and MgO's barriers on GaN are 2.3 eV for holes and 0.1 for electrons, against a measured 1.2 and 2.8 (Supardan and colleagues, 2019)."], "quench_ps": 13.8, "partly_crystallised": false, "strongest_bragg_peak_of_the_cations": 0.319, "barriers_ev": {"electrons": 0.296, "holes": 1.986}, "r2scan_gap_at_one_k_point_ev": 2.152, "largest_force_left_ev_angstrom": 0.2, "structure_from_learned_potential": {"lattice_angstrom": [[9.228, 5.328, 0.0], [-9.228, 5.328, 0.0], [0.0, 0.0, 45.379]], "sites_fractional": [["Si", 0.0025, 0.5061, 0.605], ["Si", 0.1683, 0.8339, 0.6026], ["Si", 0.0028, 0.001, 0.6023], ["Si", 0.166, 0.331, 0.6051], ["Si", 0.3395, 0.6693, 0.6051], ["Si", 0.3387, 0.1657, 0.6033], ["Si", 0.5012, 0.4992, 0.6043], ["Si", 0.669, 0.8337, 0.6022], ["Si", 0.5026, 0.9975, 0.6049], ["Si", 0.67, 0.3426, 0.6075], ["Si", 0.8348, 0.6683, 0.6037], ["Si", 0.8357, 0.1694, 0.6053], ["C", 0.1709, 0.6683, 0.5905], ["C", 0.3368, 0.9989, 0.5899], ["C", 0.1704, 0.1673, 0.59], ["C", 0.3328, 0.4986, 0.5914], ["C", 0.5026, 0.8342, 0.589], ["C", 0.5017, 0.3332, 0.5904], ["C", 0.6678, 0.6662, 0.5895], ["C", 0.8371, 0.0036, 0.5901], ["C", 0.6683, 0.1702, 0.5927], ["C", 0.8361, 0.5025, 0.5902], ["C", 0.0014, 0.8346, 0.5894], ["C", 0.0014, 0.3363, 0.5913], ["Si", 0.1675, 0.6668, 0.5488], ["Si", 0.3344, 0.9997, 0.5484], ["Si", 0.1676, 0.1672, 0.5484], ["Si", 0.333, 0.4996, 0.5492], ["Si", 0.5, 0.8334, 0.5482], ["Si", 0.5006, 0.3333, 0.5489], ["Si", 0.6666, 0.6661, 0.5483], ["Si", 0.8339, 0.001, 0.5484], ["Si", 0.667, 0.1678, 0.5497], ["Si", 0.8334, 0.4999, 0.5489], ["Si", 0.9998, 0.8332, 0.5481], ["Si", 1.0, 0.3341, 0.5492], ["C", 0.1667, 0.5, 0.5347], ["C", 0.3333, 0.8333, 0.5347], ["C", 0.1667, 1.0, 0.5347], ["C", 0.3333, 0.3333, 0.5347], ["C", 0.5, 0.6667, 0.5347], ["C", 0.5, 0.1667, 0.5347], ["C", 0.6667, 0.5, 0.5347], ["C", 0.8333, 0.8333, 0.5347], ["C", 0.6667, 1.0, 0.5347], ["C", 0.8333, 0.3333, 0.5347], ["C", 0.0, 0.6667, 0.5347], ["C", 0.0, 0.1667, 0.5347], ["Si", 0.1667, 0.5, 0.4929], ["Si", 0.3333, 0.8333, 0.4929], ["Si", 0.1667, 1.0, 0.4929], ["Si", 0.3333, 0.3333, 0.4929], ["Si", 0.5, 0.6667, 0.4929], ["Si", 0.5, 0.1667, 0.4929], ["Si", 0.6667, 0.5, 0.4929], ["Si", 0.8333, 0.8333, 0.4929], ["Si", 0.6667, 1.0, 0.4929], ["Si", 0.8333, 0.3333, 0.4929], ["Si", 0.0, 0.6667, 0.4929], ["Si", 0.0, 0.1667, 0.4929], ["C", 0.1667, 0.6667, 0.479], ["C", 0.3333, 0.0, 0.479], ["C", 0.1667, 0.1667, 0.479], ["C", 0.3333, 0.5, 0.479], ["C", 0.5, 0.8333, 0.479], ["C", 0.5, 0.3333, 0.479], ["C", 0.6667, 0.6667, 0.479], ["C", 0.8333, 0.0, 0.479], ["C", 0.6667, 0.1667, 0.479], ["C", 0.8333, 0.5, 0.479], ["C", 0.0, 0.8333, 0.479], ["C", 0.0, 0.3333, 0.479], ["Si", 0.1667, 0.6667, 0.4374], ["Si", 0.3333, 0.0, 0.4374], ["Si", 0.1667, 0.1667, 0.4374], ["Si", 0.3333, 0.5, 0.4374], ["Si", 0.5, 0.8333, 0.4374], ["Si", 0.5, 0.3333, 0.4374], ["Si", 0.6667, 0.6667, 0.4374], ["Si", 0.8333, 0.0, 0.4374], ["Si", 0.6667, 0.1667, 0.4374], ["Si", 0.8333, 0.5, 0.4374], ["Si", 0.0, 0.8333, 0.4374], ["Si", 0.0, 0.3333, 0.4374], ["C", 1.0, 0.5, 0.4237], ["C", 0.1667, 0.8333, 0.4237], ["C", 0.0, 0.0, 0.4237], ["C", 0.1667, 0.3333, 0.4237], ["C", 0.3333, 0.6667, 0.4237], ["C", 0.3333, 0.1667, 0.4237], ["C", 0.5, 0.5, 0.4237], ["C", 0.6667, 0.8333, 0.4237], ["C", 0.5, 1.0, 0.4237], ["C", 0.6667, 0.3333, 0.4237], ["C", 0.8333, 0.6667, 0.4237], ["C", 0.8333, 0.1667, 0.4237], ["Si", 1.0, 0.5, 0.382], ["Si", 0.1667, 0.8333, 0.382], ["Si", 0.0, 0.0, 0.382], ["Si", 0.1667, 0.3333, 0.382], ["Si", 0.3333, 0.6667, 0.382], ["Si", 0.3333, 0.1667, 0.382], ["Si", 0.5, 0.5, 0.382], ["Si", 0.6667, 0.8333, 0.382], ["Si", 0.5, 1.0, 0.382], ["Si", 0.6667, 0.3333, 0.382], ["Si", 0.8333, 0.6667, 0.382], ["Si", 0.8333, 0.1667, 0.382], ["C", 0.1667, 0.6667, 0.3681], ["C", 0.3333, 0.0, 0.3681], ["C", 0.1667, 0.1667, 0.3681], ["C", 0.3333, 0.5, 0.3681], ["C", 0.5, 0.8333, 0.3681], ["C", 0.5, 0.3333, 0.3681], ["C", 0.6667, 0.6667, 0.3681], ["C", 0.8333, 0.0, 0.3681], ["C", 0.6667, 0.1667, 0.3681], ["C", 0.8333, 0.5, 0.3681], ["C", 0.0, 0.8333, 0.3681], ["C", 0.0, 0.3333, 0.3681], ["H", 0.1667, 0.6667, 0.3445], ["H", 0.3333, 0.0, 0.3445], ["H", 0.1667, 0.1667, 0.3445], ["H", 0.3333, 0.5, 0.3445], ["H", 0.5, 0.8333, 0.3445], ["H", 0.5, 0.3333, 0.3445], ["H", 0.6667, 0.6667, 0.3445], ["H", 0.8333, 0.0, 0.3445], ["H", 0.6667, 0.1667, 0.3445], ["H", 0.8333, 0.5, 0.3445], ["H", 0.0, 0.8333, 0.3445], ["H", 0.0, 0.3333, 0.3445], ["Si", 0.0006, 0.5038, 0.9988], ["Si", 0.1633, 0.8416, 0.9997], ["Si", 0.9947, 0.004, 0.9997], ["Si", 0.1681, 0.3449, 0.9993], ["Si", 0.3348, 0.6735, 0.0018], ["Si", 0.3299, 0.1696, 0.0008], ["Si", 0.5011, 0.5046, 0.001], ["Si", 0.6669, 0.8385, 0.001], ["Si", 0.4972, 0.0064, 0.0011], ["Si", 0.6627, 0.335, 0.0011], ["Si", 0.8296, 0.6696, 1.0], ["Si", 0.8333, 0.1782, 0.9988], ["C", 0.1646, 0.6726, 0.0131], ["C", 0.3299, 0.0034, 0.0147], ["C", 0.1633, 0.1713, 0.0126], ["C", 0.3359, 0.5065, 0.0146], ["C", 0.5011, 0.8403, 0.0139], ["C", 0.4969, 0.3353, 0.0145], ["C", 0.6662, 0.6714, 0.0147], ["C", 0.8322, 0.0084, 0.0132], ["C", 0.6658, 0.1709, 0.0143], ["C", 0.8325, 0.5028, 0.0129], ["C", 0.9956, 0.8372, 0.0137], ["C", 0.9995, 0.3391, 0.014], ["Si", 0.1657, 0.6674, 0.0551], ["Si", 0.3325, 0.0003, 0.0558], ["Si", 0.1658, 0.1674, 0.055], ["Si", 0.3338, 0.5009, 0.0557], ["Si", 0.5004, 0.8345, 0.0556], ["Si", 0.4993, 0.3334, 0.0558], ["Si", 0.6667, 0.6675, 0.0558], ["Si", 0.8335, 0.002, 0.0552], ["Si", 0.667, 0.1675, 0.0556], ["Si", 0.8336, 0.5004, 0.0551], ["Si", 0.9992, 0.8339, 0.0553], ["Si", 0.9997, 0.3342, 0.0552], ["C", 0.1667, 0.5, 0.0692], ["C", 0.3333, 0.8333, 0.0692], ["C", 0.1667, 1.0, 0.0692], ["C", 0.3333, 0.3333, 0.0692], ["C", 0.5, 0.6667, 0.0692], ["C", 0.5, 0.1667, 0.0692], ["C", 0.6667, 0.5, 0.0692], ["C", 0.8333, 0.8333, 0.0692], ["C", 0.6667, 1.0, 0.0692], ["C", 0.8333, 0.3333, 0.0692], ["C", 0.0, 0.6667, 0.0692], ["C", 0.0, 0.1667, 0.0692], ["Si", 0.1667, 0.5, 0.111], ["Si", 0.3333, 0.8333, 0.111], ["Si", 0.1667, 1.0, 0.111], ["Si", 0.3333, 0.3333, 0.111], ["Si", 0.5, 0.6667, 0.111], ["Si", 0.5, 0.1667, 0.111], ["Si", 0.6667, 0.5, 0.111], ["Si", 0.8333, 0.8333, 0.111], ["Si", 0.6667, 1.0, 0.111], ["Si", 0.8333, 0.3333, 0.111], ["Si", 0.0, 0.6667, 0.111], ["Si", 0.0, 0.1667, 0.111], ["C", 0.1667, 0.6667, 0.1249], ["C", 0.3333, 0.0, 0.1249], ["C", 0.1667, 0.1667, 0.1249], ["C", 0.3333, 0.5, 0.1249], ["C", 0.5, 0.8333, 0.1249], ["C", 0.5, 0.3333, 0.1249], ["C", 0.6667, 0.6667, 0.1249], ["C", 0.8333, 0.0, 0.1249], ["C", 0.6667, 0.1667, 0.1249], ["C", 0.8333, 0.5, 0.1249], ["C", 0.0, 0.8333, 0.1249], ["C", 0.0, 0.3333, 0.1249], ["Si", 0.1667, 0.6667, 0.1665], ["Si", 0.3333, 0.0, 0.1665], ["Si", 0.1667, 0.1667, 0.1665], ["Si", 0.3333, 0.5, 0.1665], ["Si", 0.5, 0.8333, 0.1665], ["Si", 0.5, 0.3333, 0.1665], ["Si", 0.6667, 0.6667, 0.1665], ["Si", 0.8333, 0.0, 0.1665], ["Si", 0.6667, 0.1667, 0.1665], ["Si", 0.8333, 0.5, 0.1665], ["Si", 0.0, 0.8333, 0.1665], ["Si", 0.0, 0.3333, 0.1665], ["C", 1.0, 0.5, 0.1802], ["C", 0.1667, 0.8333, 0.1802], ["C", 0.0, 0.0, 0.1802], ["C", 0.1667, 0.3333, 0.1802], ["C", 0.3333, 0.6667, 0.1802], ["C", 0.3333, 0.1667, 0.1802], ["C", 0.5, 0.5, 0.1802], ["C", 0.6667, 0.8333, 0.1802], ["C", 0.5, 1.0, 0.1802], ["C", 0.6667, 0.3333, 0.1802], ["C", 0.8333, 0.6667, 0.1802], ["C", 0.8333, 0.1667, 0.1802], ["Si", 1.0, 0.5, 0.2219], ["Si", 0.1667, 0.8333, 0.2219], ["Si", 0.0, 0.0, 0.2219], ["Si", 0.1667, 0.3333, 0.2219], ["Si", 0.3333, 0.6667, 0.2219], ["Si", 0.3333, 0.1667, 0.2219], ["Si", 0.5, 0.5, 0.2219], ["Si", 0.6667, 0.8333, 0.2219], ["Si", 0.5, 1.0, 0.2219], ["Si", 0.6667, 0.3333, 0.2219], ["Si", 0.8333, 0.6667, 0.2219], ["Si", 0.8333, 0.1667, 0.2219], ["C", 0.1667, 0.6667, 0.2358], ["C", 0.3333, 0.0, 0.2358], ["C", 0.1667, 0.1667, 0.2358], ["C", 0.3333, 0.5, 0.2358], ["C", 0.5, 0.8333, 0.2358], ["C", 0.5, 0.3333, 0.2358], ["C", 0.6667, 0.6667, 0.2358], ["C", 0.8333, 0.0, 0.2358], ["C", 0.6667, 0.1667, 0.2358], ["C", 0.8333, 0.5, 0.2358], ["C", 0.0, 0.8333, 0.2358], ["C", 0.0, 0.3333, 0.2358], ["H", 0.1667, 0.6667, 0.2594], ["H", 0.3333, 0.0, 0.2594], ["H", 0.1667, 0.1667, 0.2594], ["H", 0.3333, 0.5, 0.2594], ["H", 0.5, 0.8333, 0.2594], ["H", 0.5, 0.3333, 0.2594], ["H", 0.6667, 0.6667, 0.2594], ["H", 0.8333, 0.0, 0.2594], ["H", 0.6667, 0.1667, 0.2594], ["H", 0.8333, 0.5, 0.2594], ["H", 0.0, 0.8333, 0.2594], ["H", 0.0, 0.3333, 0.2594], ["O", 0.6817, 0.7589, 0.7399], ["O", 0.1543, 0.8678, 0.9641], ["Ta", 0.8029, 0.8671, 0.9325], ["O", 0.0404, 0.3737, 0.9164], ["Nb", 0.9915, 0.1766, 0.6687], ["Nb", 0.2015, 0.5507, 0.938], ["O", 0.6807, 0.8431, 0.965], ["Nb", 0.2646, 0.4527, 0.8293], ["O", 0.6919, 0.904, 0.8586], ["O", 0.0707, 0.9783, 0.8013], ["O", 0.1918, 0.2726, 0.8102], ["Ta", 0.1707, 0.0169, 0.6633], ["O", 0.8106, 0.4723, 0.9216], ["O", 0.8337, 0.2039, 0.9629], ["O", 0.3863, 0.2997, 0.7359], ["O", 0.8502, 0.1685, 0.6418], ["O", 0.0333, 0.5824, 0.8649], ["O", 0.9763, 0.8716, 0.9147], ["O", 0.4326, 0.5687, 0.8095], ["O", 0.674, 0.3754, 0.642], ["Ta", 0.5629, 0.6693, 0.7749], ["O", 0.5226, 0.505, 0.9653], ["O", 0.6173, 0.4146, 0.7029], ["O", 0.1279, 0.8735, 0.6906], ["O", 0.4059, 0.7704, 0.6978], ["O", 0.1453, 0.3036, 0.6409], ["O", 0.0453, 0.3007, 0.6991], ["O", 0.6395, 0.1522, 0.9179], ["O", 0.3306, 0.3695, 0.8622], ["Nb", 0.2017, 0.3336, 0.8923], ["O", 0.8993, 0.0272, 0.7558], ["O", 0.5161, 0.3373, 0.9187], ["Nb", 0.53, 0.8417, 0.6642], ["O", 0.267, 0.7622, 0.825], ["O", 0.8144, 0.6638, 0.9639], ["O", 0.0107, 0.5323, 0.6409], ["O", 0.1198, 0.6154, 0.6995], ["O", 0.0204, 0.7035, 0.7966], ["Ta", 0.7609, 0.9451, 0.7245], ["O", 0.6714, 0.8415, 0.6378], ["O", 0.4523, 0.9087, 0.8808], ["O", 0.1564, 0.8407, 0.6389], ["O", 0.668, 0.9783, 0.6903], ["O", 0.2097, 0.6878, 0.9109], ["O", 0.327, 0.1609, 0.9643], ["O", 0.5015, 0.9776, 0.6412], ["O", 0.8913, 0.1249, 0.8112], ["O", 0.5822, 0.5054, 0.7692], ["O", 0.2922, 0.5957, 0.8616], ["O", 0.3188, 0.4958, 0.9161], ["Ta", 0.1795, 0.8773, 0.8154], ["O", 0.1322, 0.2629, 0.756], ["O", 0.9818, 0.994, 0.9627], ["Ta", 0.2307, 0.3121, 0.7209], ["O", 0.5452, 0.1863, 0.7541], ["O", 0.5139, 0.5029, 0.6397], ["Ta", 0.4823, 0.1587, 0.9374], ["O", 0.4149, 0.6935, 0.7604], ["Ta", 0.9631, 0.5177, 0.7839], ["Ta", 0.5987, 0.3765, 0.7424], ["O", 0.0695, 0.316, 0.8608], ["Nb", 0.8497, 0.3231, 0.928], ["O", 0.3186, 0.0265, 0.9156], ["Nb", 0.6515, 0.0405, 0.8807], ["Ta", 0.7019, 0.971, 0.8201], ["O", 0.362, 0.6856, 0.6405], ["Ta", 0.659, 0.5135, 0.9365], ["O", 0.4899, 0.0266, 0.9658], ["O", 0.3115, 0.8556, 0.7441], ["Nb", 0.1446, 0.9938, 0.934], ["O", 0.5363, 0.936, 0.7998], ["O", 0.6295, 0.6789, 0.683], ["O", 0.8012, 0.454, 0.7586], ["O", 0.7731, 0.9935, 0.9107], ["O", 0.0899, 0.4637, 0.815], ["O", 0.3328, 0.1389, 0.6396], ["O", 0.9149, 0.0094, 0.6946], ["Ta", 0.2726, 0.6655, 0.7279], ["O", 0.1797, 0.8891, 0.8568], ["O", 0.8408, 0.6769, 0.6398], ["Ta", 0.472, 0.9912, 0.7651], ["O", 0.0098, 0.5027, 0.9622], ["Ta", 0.9462, 0.4007, 0.85], ["O", 0.8644, 0.6086, 0.6903], ["O", 0.8239, 0.2755, 0.8831], ["Ta", 0.2541, 0.7483, 0.8678], ["O", 0.667, 0.1134, 0.8432], ["O", 0.1614, 0.1676, 0.9135], ["O", 0.1795, 0.3789, 0.965], ["O", 0.3425, 0.0113, 0.7949], ["O", 0.196, 0.1733, 0.6881], ["O", 0.6488, 0.3297, 0.9647], ["Nb", 0.0314, 0.6701, 0.6713], ["O", 0.8354, 0.4031, 0.818], ["O", 0.6354, 0.9953, 0.7461], ["O", 0.6833, 0.6796, 0.9159], ["O", 0.3338, 0.6816, 0.9659], ["Nb", 0.67, 0.5489, 0.668], ["O", 0.1079, 0.5504, 0.7571], ["Ta", 0.0375, 0.1213, 0.7872], ["O", 0.3117, 0.5081, 0.7179], ["O", 0.7027, 0.8111, 0.8007], ["O", 0.0142, 0.0056, 0.64]]}, "structure_after_r2scan": {"lattice_angstrom": [[9.228, 5.328, 0.0], [-9.228, 5.328, 0.0], [0.0, 0.0, 45.379]], "sites_fractional": [["Si", 0.0028, 0.5031, 0.6035], ["Si", 0.1685, 0.8324, 0.6018], ["Si", 0.002, 1.0, 0.602], ["Si", 0.1679, 0.3304, 0.6041], ["Si", 0.3342, 0.6661, 0.6032], ["Si", 0.3363, 0.163, 0.6032], ["Si", 0.5041, 0.5011, 0.6054], ["Si", 0.6654, 0.8303, 0.6024], ["Si", 0.4999, 0.9954, 0.605], ["Si", 0.6701, 0.3409, 0.6071], ["Si", 0.8368, 0.6669, 0.6038], ["Si", 0.8379, 0.1696, 0.606], ["C", 0.1687, 0.6669, 0.5892], ["C", 0.3367, 0.9981, 0.5896], ["C", 0.1696, 0.1656, 0.5896], ["C", 0.3354, 0.4983, 0.5913], ["C", 0.5011, 0.8329, 0.5889], ["C", 0.5011, 0.3331, 0.5913], ["C", 0.6693, 0.6658, 0.59], ["C", 0.8345, 0.0011, 0.5909], ["C", 0.6683, 0.1686, 0.5936], ["C", 0.8353, 0.5004, 0.59], ["C", 0.0013, 0.8337, 0.5894], ["C", 0.0021, 0.3344, 0.5908], ["Si", 0.167, 0.6667, 0.5481], ["Si", 0.3344, 0.9995, 0.5482], ["Si", 0.1675, 0.1667, 0.5482], ["Si", 0.3339, 0.4994, 0.549], ["Si", 0.4998, 0.8334, 0.5481], ["Si", 0.5003, 0.3335, 0.5491], ["Si", 0.6668, 0.6659, 0.5485], ["Si", 0.8334, 0.0005, 0.5486], ["Si", 0.6671, 0.1674, 0.5498], ["Si", 0.8331, 0.4996, 0.5487], ["Si", 0.9997, 0.833, 0.548], ["Si", 1.0, 0.3334, 0.5489], ["C", 0.1667, 0.5, 0.5347], ["C", 0.3333, 0.8333, 0.5347], ["C", 0.1667, 1.0, 0.5347], ["C", 0.3333, 0.3333, 0.5347], ["C", 0.5, 0.6667, 0.5347], ["C", 0.5, 0.1667, 0.5347], ["C", 0.6667, 0.5, 0.5347], ["C", 0.8333, 0.8333, 0.5347], ["C", 0.6667, 1.0, 0.5347], ["C", 0.8333, 0.3333, 0.5347], ["C", 0.0, 0.6667, 0.5347], ["C", 0.0, 0.1667, 0.5347], ["Si", 0.1667, 0.5, 0.4929], ["Si", 0.3333, 0.8333, 0.4929], ["Si", 0.1667, 1.0, 0.4929], ["Si", 0.3333, 0.3333, 0.4929], ["Si", 0.5, 0.6667, 0.4929], ["Si", 0.5, 0.1667, 0.4929], ["Si", 0.6667, 0.5, 0.4929], ["Si", 0.8333, 0.8333, 0.4929], ["Si", 0.6667, 1.0, 0.4929], ["Si", 0.8333, 0.3333, 0.4929], ["Si", 0.0, 0.6667, 0.4929], ["Si", 0.0, 0.1667, 0.4929], ["C", 0.1667, 0.6667, 0.479], ["C", 0.3333, 0.0, 0.479], ["C", 0.1667, 0.1667, 0.479], ["C", 0.3333, 0.5, 0.479], ["C", 0.5, 0.8333, 0.479], ["C", 0.5, 0.3333, 0.479], ["C", 0.6667, 0.6667, 0.479], ["C", 0.8333, 0.0, 0.479], ["C", 0.6667, 0.1667, 0.479], ["C", 0.8333, 0.5, 0.479], ["C", 0.0, 0.8333, 0.479], ["C", 0.0, 0.3333, 0.479], ["Si", 0.1667, 0.6667, 0.4374], ["Si", 0.3333, 0.0, 0.4374], ["Si", 0.1667, 0.1667, 0.4374], ["Si", 0.3333, 0.5, 0.4374], ["Si", 0.5, 0.8333, 0.4374], ["Si", 0.5, 0.3333, 0.4374], ["Si", 0.6667, 0.6667, 0.4374], ["Si", 0.8333, 0.0, 0.4374], ["Si", 0.6667, 0.1667, 0.4374], ["Si", 0.8333, 0.5, 0.4374], ["Si", 0.0, 0.8333, 0.4374], ["Si", 0.0, 0.3333, 0.4374], ["C", 1.0, 0.5, 0.4237], ["C", 0.1667, 0.8333, 0.4237], ["C", 0.0, 0.0, 0.4237], ["C", 0.1667, 0.3333, 0.4237], ["C", 0.3333, 0.6667, 0.4237], ["C", 0.3333, 0.1667, 0.4237], ["C", 0.5, 0.5, 0.4237], ["C", 0.6667, 0.8333, 0.4237], ["C", 0.5, 1.0, 0.4237], ["C", 0.6667, 0.3333, 0.4237], ["C", 0.8333, 0.6667, 0.4237], ["C", 0.8333, 0.1667, 0.4237], ["Si", 1.0, 0.5, 0.382], ["Si", 0.1667, 0.8333, 0.382], ["Si", 0.0, 0.0, 0.382], ["Si", 0.1667, 0.3333, 0.382], ["Si", 0.3333, 0.6667, 0.382], ["Si", 0.3333, 0.1667, 0.382], ["Si", 0.5, 0.5, 0.382], ["Si", 0.6667, 0.8333, 0.382], ["Si", 0.5, 1.0, 0.382], ["Si", 0.6667, 0.3333, 0.382], ["Si", 0.8333, 0.6667, 0.382], ["Si", 0.8333, 0.1667, 0.382], ["C", 0.1667, 0.6667, 0.3681], ["C", 0.3333, 0.0, 0.3681], ["C", 0.1667, 0.1667, 0.3681], ["C", 0.3333, 0.5, 0.3681], ["C", 0.5, 0.8333, 0.3681], ["C", 0.5, 0.3333, 0.3681], ["C", 0.6667, 0.6667, 0.3681], ["C", 0.8333, 0.0, 0.3681], ["C", 0.6667, 0.1667, 0.3681], ["C", 0.8333, 0.5, 0.3681], ["C", 0.0, 0.8333, 0.3681], ["C", 0.0, 0.3333, 0.3681], ["H", 0.1667, 0.6667, 0.3445], ["H", 0.3333, 0.0, 0.3445], ["H", 0.1667, 0.1667, 0.3445], ["H", 0.3333, 0.5, 0.3445], ["H", 0.5, 0.8333, 0.3445], ["H", 0.5, 0.3333, 0.3445], ["H", 0.6667, 0.6667, 0.3445], ["H", 0.8333, 0.0, 0.3445], ["H", 0.6667, 0.1667, 0.3445], ["H", 0.8333, 0.5, 0.3445], ["H", 0.0, 0.8333, 0.3445], ["H", 0.0, 0.3333, 0.3445], ["Si", 0.0007, 0.4985, 0.9982], ["Si", 0.1628, 0.8358, 0.9998], ["Si", 0.9938, 0.9981, 0.9996], ["Si", 0.1666, 0.3375, 0.9996], ["Si", 0.3335, 0.6682, 0.0011], ["Si", 0.3288, 0.1638, 0.0003], ["Si", 0.5001, 0.4988, 0.0007], ["Si", 0.6653, 0.8328, 0.0007], ["Si", 0.4957, 0.0006, 0.0013], ["Si", 0.6606, 0.3288, 0.001], ["Si", 0.829, 0.6655, 0.9994], ["Si", 0.8317, 0.1715, 0.9986], ["C", 0.1642, 0.6679, 0.0128], ["C", 0.3291, 0.9989, 0.0148], ["C", 0.1626, 0.166, 0.0125], ["C", 0.3348, 0.5015, 0.0141], ["C", 0.4996, 0.8347, 0.0136], ["C", 0.4956, 0.3304, 0.0143], ["C", 0.6651, 0.6665, 0.0144], ["C", 0.831, 0.003, 0.0129], ["C", 0.665, 0.166, 0.0141], ["C", 0.8318, 0.4985, 0.012], ["C", 0.995, 0.8322, 0.0136], ["C", 0.9984, 0.3338, 0.0137], ["Si", 0.1657, 0.6667, 0.055], ["Si", 0.3323, 0.9997, 0.0558], ["Si", 0.1657, 0.1663, 0.0549], ["Si", 0.3338, 0.5002, 0.0555], ["Si", 0.5, 0.8334, 0.0555], ["Si", 0.4989, 0.3324, 0.0557], ["Si", 0.6664, 0.6666, 0.0556], ["Si", 0.8333, 0.0011, 0.0551], ["Si", 0.6668, 0.1667, 0.0556], ["Si", 0.8335, 0.4997, 0.0548], ["Si", 0.9989, 0.833, 0.0553], ["Si", 0.9994, 0.3333, 0.0551], ["C", 0.1667, 0.5, 0.0692], ["C", 0.3333, 0.8333, 0.0692], ["C", 0.1667, 1.0, 0.0692], ["C", 0.3333, 0.3333, 0.0692], ["C", 0.5, 0.6667, 0.0692], ["C", 0.5, 0.1667, 0.0692], ["C", 0.6667, 0.5, 0.0692], ["C", 0.8333, 0.8333, 0.0692], ["C", 0.6667, 1.0, 0.0692], ["C", 0.8333, 0.3333, 0.0692], ["C", 0.0, 0.6667, 0.0692], ["C", 0.0, 0.1667, 0.0692], ["Si", 0.1667, 0.5, 0.111], ["Si", 0.3333, 0.8333, 0.111], ["Si", 0.1667, 1.0, 0.111], ["Si", 0.3333, 0.3333, 0.111], ["Si", 0.5, 0.6667, 0.111], ["Si", 0.5, 0.1667, 0.111], ["Si", 0.6667, 0.5, 0.111], ["Si", 0.8333, 0.8333, 0.111], ["Si", 0.6667, 1.0, 0.111], ["Si", 0.8333, 0.3333, 0.111], ["Si", 0.0, 0.6667, 0.111], ["Si", 0.0, 0.1667, 0.111], ["C", 0.1667, 0.6667, 0.1249], ["C", 0.3333, 0.0, 0.1249], ["C", 0.1667, 0.1667, 0.1249], ["C", 0.3333, 0.5, 0.1249], ["C", 0.5, 0.8333, 0.1249], ["C", 0.5, 0.3333, 0.1249], ["C", 0.6667, 0.6667, 0.1249], ["C", 0.8333, 0.0, 0.1249], ["C", 0.6667, 0.1667, 0.1249], ["C", 0.8333, 0.5, 0.1249], ["C", 0.0, 0.8333, 0.1249], ["C", 0.0, 0.3333, 0.1249], ["Si", 0.1667, 0.6667, 0.1665], ["Si", 0.3333, 0.0, 0.1665], ["Si", 0.1667, 0.1667, 0.1665], ["Si", 0.3333, 0.5, 0.1665], ["Si", 0.5, 0.8333, 0.1665], ["Si", 0.5, 0.3333, 0.1665], ["Si", 0.6667, 0.6667, 0.1665], ["Si", 0.8333, 0.0, 0.1665], ["Si", 0.6667, 0.1667, 0.1665], ["Si", 0.8333, 0.5, 0.1665], ["Si", 0.0, 0.8333, 0.1665], ["Si", 0.0, 0.3333, 0.1665], ["C", 1.0, 0.5, 0.1802], ["C", 0.1667, 0.8333, 0.1802], ["C", 0.0, 0.0, 0.1802], ["C", 0.1667, 0.3333, 0.1802], ["C", 0.3333, 0.6667, 0.1802], ["C", 0.3333, 0.1667, 0.1802], ["C", 0.5, 0.5, 0.1802], ["C", 0.6667, 0.8333, 0.1802], ["C", 0.5, 1.0, 0.1802], ["C", 0.6667, 0.3333, 0.1802], ["C", 0.8333, 0.6667, 0.1802], ["C", 0.8333, 0.1667, 0.1802], ["Si", 1.0, 0.5, 0.2219], ["Si", 0.1667, 0.8333, 0.2219], ["Si", 0.0, 0.0, 0.2219], ["Si", 0.1667, 0.3333, 0.2219], ["Si", 0.3333, 0.6667, 0.2219], ["Si", 0.3333, 0.1667, 0.2219], ["Si", 0.5, 0.5, 0.2219], ["Si", 0.6667, 0.8333, 0.2219], ["Si", 0.5, 1.0, 0.2219], ["Si", 0.6667, 0.3333, 0.2219], ["Si", 0.8333, 0.6667, 0.2219], ["Si", 0.8333, 0.1667, 0.2219], ["C", 0.1667, 0.6667, 0.2358], ["C", 0.3333, 0.0, 0.2358], ["C", 0.1667, 0.1667, 0.2358], ["C", 0.3333, 0.5, 0.2358], ["C", 0.5, 0.8333, 0.2358], ["C", 0.5, 0.3333, 0.2358], ["C", 0.6667, 0.6667, 0.2358], ["C", 0.8333, 0.0, 0.2358], ["C", 0.6667, 0.1667, 0.2358], ["C", 0.8333, 0.5, 0.2358], ["C", 0.0, 0.8333, 0.2358], ["C", 0.0, 0.3333, 0.2358], ["H", 0.1667, 0.6667, 0.2594], ["H", 0.3333, 0.0, 0.2594], ["H", 0.1667, 0.1667, 0.2594], ["H", 0.3333, 0.5, 0.2594], ["H", 0.5, 0.8333, 0.2594], ["H", 0.5, 0.3333, 0.2594], ["H", 0.6667, 0.6667, 0.2594], ["H", 0.8333, 0.0, 0.2594], ["H", 0.6667, 0.1667, 0.2594], ["H", 0.8333, 0.5, 0.2594], ["H", 0.0, 0.8333, 0.2594], ["H", 0.0, 0.3333, 0.2594], ["O", 0.6418, 0.6948, 0.7404], ["O", 0.154, 0.8554, 0.964], ["Ta", 0.8012, 0.8394, 0.9337], ["O", 0.0353, 0.3513, 0.9151], ["Nb", 0.009, 0.1924, 0.6692], ["Nb", 0.1991, 0.5266, 0.9384], ["O", 0.677, 0.8309, 0.9646], ["Nb", 0.2196, 0.3525, 0.8251], ["O", 0.6644, 0.8429, 0.8594], ["O", 0.0564, 0.8935, 0.7962], ["O", 0.1624, 0.1803, 0.8064], ["Ta", 0.1622, 0.0038, 0.6625], ["O", 0.808, 0.4525, 0.9215], ["O", 0.83, 0.1898, 0.9623], ["O", 0.372, 0.235, 0.7337], ["O", 0.8609, 0.1765, 0.6425], ["O", 0.0207, 0.5201, 0.859], ["O", 0.9774, 0.8557, 0.915], ["O", 0.3633, 0.4765, 0.8008], ["O", 0.6754, 0.3753, 0.6421], ["Ta", 0.5109, 0.5962, 0.7702], ["O", 0.5207, 0.4932, 0.9649], ["O", 0.6021, 0.4044, 0.703], ["O", 0.0942, 0.852, 0.6892], ["O", 0.4108, 0.6782, 0.6946], ["O", 0.1558, 0.3072, 0.6398], ["O", 0.0913, 0.3264, 0.699], ["O", 0.6277, 0.123, 0.9171], ["O", 0.3048, 0.3048, 0.8597], ["Nb", 0.1957, 0.3131, 0.8905], ["O", 0.8977, 0.9246, 0.7471], ["O", 0.5146, 0.3215, 0.9173], ["Nb", 0.506, 0.8202, 0.6626], ["O", 0.2652, 0.6941, 0.8215], ["O", 0.8136, 0.6612, 0.963], ["O", 0.0132, 0.5239, 0.6393], ["O", 0.1414, 0.6205, 0.6962], ["O", 0.0098, 0.6314, 0.7933], ["Ta", 0.7465, 0.8713, 0.7168], ["O", 0.6502, 0.822, 0.6383], ["O", 0.4474, 0.8701, 0.8763], ["O", 0.1591, 0.8361, 0.6383], ["O", 0.6405, 0.935, 0.6906], ["O", 0.203, 0.6504, 0.9076], ["O", 0.3247, 0.1504, 0.9637], ["O", 0.4892, 0.9696, 0.6413], ["O", 0.8699, 0.0217, 0.8046], ["O", 0.5612, 0.4409, 0.7686], ["O", 0.2677, 0.5235, 0.8604], ["O", 0.3141, 0.4694, 0.9154], ["Ta", 0.1744, 0.8035, 0.8108], ["O", 0.1021, 0.1898, 0.7528], ["O", 0.9809, 0.9828, 0.9626], ["Ta", 0.2334, 0.2815, 0.7239], ["O", 0.5455, 0.1349, 0.7499], ["O", 0.5283, 0.5147, 0.6416], ["Ta", 0.4808, 0.1415, 0.937], ["O", 0.4106, 0.7068, 0.763], ["Ta", 0.9526, 0.45, 0.7798], ["Ta", 0.5915, 0.3296, 0.7412], ["O", 0.0463, 0.2597, 0.8585], ["Nb", 0.8449, 0.3011, 0.9267], ["O", 0.3155, 0.0114, 0.9153], ["Nb", 0.6468, 0.9962, 0.8803], ["Ta", 0.6821, 0.8991, 0.8196], ["O", 0.34, 0.6744, 0.6389], ["Ta", 0.6531, 0.4919, 0.9364], ["O", 0.4866, 0.0126, 0.9658], ["O", 0.3351, 0.8361, 0.7304], ["Nb", 0.1442, 0.9831, 0.9345], ["O", 0.5516, 0.932, 0.8], ["O", 0.711, 0.7092, 0.6879], ["O", 0.7931, 0.3988, 0.7535], ["O", 0.7682, 0.962, 0.91], ["O", 0.0529, 0.3744, 0.8094], ["O", 0.3256, 0.1333, 0.6393], ["O", 0.9076, 0.0234, 0.6923], ["Ta", 0.2792, 0.6362, 0.7265], ["O", 0.1747, 0.8248, 0.8521], ["O", 0.8469, 0.6709, 0.64], ["Ta", 0.4831, 0.9386, 0.7601], ["O", 0.0142, 0.4934, 0.9617], ["Ta", 0.9143, 0.3338, 0.8466], ["O", 0.8612, 0.5551, 0.688], ["O", 0.8125, 0.2444, 0.8842], ["Ta", 0.2442, 0.6865, 0.8651], ["O", 0.715, 0.0842, 0.8434], ["O", 0.1564, 0.1521, 0.9136], ["O", 0.1768, 0.3627, 0.9647], ["O", 0.3221, 0.927, 0.7861], ["O", 0.1911, 0.1611, 0.6872], ["O", 0.6419, 0.3162, 0.9644], ["Nb", 0.0335, 0.6571, 0.6701], ["O", 0.8151, 0.3494, 0.8134], ["O", 0.6525, 0.9449, 0.744], ["O", 0.681, 0.6572, 0.915], ["O", 0.3307, 0.6673, 0.9649], ["Nb", 0.6809, 0.5362, 0.6688], ["O", 0.106, 0.5081, 0.7518], ["Ta", 0.012, 0.0234, 0.7805], ["O", 0.3416, 0.4793, 0.7358], ["O", 0.6343, 0.7218, 0.8007], ["O", 0.0141, 0.0055, 0.6396]]}, "definitions": "The barrier for holes is the channel's valence edge less the insulator's, and that for electrons is the insulator's conduction edge less the channel's. By our own rule, the glass's valence edge passes over one filled level for every 20 anions, which in oxides usually puts it 0.2 to 0.7 eV under the highest, and with nitrogen can put it further. Its conduction edge passes over up to as many empty levels that are spread over fewer than ten atoms.", "run_times": ["r²SCAN and HSE06 on the channel's crystal (8 atoms): 8 s on 16 vCPUs (Intel Xeon).", "melt, quench and vibrations of the glass with PET-MAD, 6 runs (98 atoms): 1,461 to 2,230 s each on 4 vCPUs (AMD EPYC).", "r²SCAN relaxation of the glass in the DFT code, 6 runs (98 atoms): 199 to 407 s each on 16 vCPUs (AMD EPYC).", "levels of the glass in the DFT code, once with HSE06 and twice with dielectric-dependent PBE0, 6 runs (98 atoms): 219 to 662 s each on 16 vCPUs (AMD EPYC, Intel Xeon).", "melt and quench of the insulator on the channel with PET-MAD, 10 runs (271 atoms): 981 to 1,884 s each on 16 vCPUs (AMD EPYC, Intel Xeon).", "r²SCAN relaxation of the stack in the DFT code, 10 runs (367 atoms): 191 to 363 s each on 16 vCPUs (AMD EPYC)."]}